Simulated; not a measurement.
{"formula": "HfTi2Ir", "space_group": "Immm", "property": "plasma frequency and Fermi velocity", "method": {"name": "r²SCAN", "program": "The DFT code and BoltzTraP2 26.3.1", "known_error": "In our tests on 28 metals, its plasma frequencies missed the measured ones by 13% in the median and were mostly too high, most of all in the magnets Fe and FeSn, at 1.7 and 2.6 times the measured."}, "notes": ["BoltzTraP2 interpolated the bands from 632 irreducible k-points. The sums over the Fermi surface are at 300 K, without spin–orbit coupling. The plasma frequency is Drude's, unscreened. All electrons are taken to have one mean free path λ, which isn't calculated. Correlations that make electrons heavier are left out.", "These are the figures of the magnetic order that is given, and can change much with that order.", "The remaining notes are on the crystal's structure and ground state.", "r²SCAN can give a metal moments that are too large, or that the real one lacks, and can choose the wrong order."], "values": {"plasma_frequency_eV": 3.84, "rms_fermi_velocity_1e5_m_per_s": 3.7, "resistivity_times_mean_free_path_1e-16_ohm_m2": 13.4, "lowest_plasma_frequency_eV": 2.63, "highest_plasma_frequency_eV": 5.02, "resistivity_times_mean_free_path_along_best_axis_1e-16_ohm_m2": 7.68, "resistivity_times_mean_free_path_along_worst_axis_1e-16_ohm_m2": 29.3}, "structure": {"cell": {"a": 3.26, "b": 4.444, "c": 9.446}, "sites": [["Hf", "2a", 0, 0, 0], ["Ti", "4j", 0.5, 0, 0.2669], ["Ir", "2c", 0.5, 0.5, 0]], "relaxed_in": "r²SCAN", "starting_structure": "a calculated one from the Alexandria database"}, "ground_state": {"method": "r²SCAN", "program": "dft", "energy_above_hull_meV_per_atom": 39, "magnetic_order": "antiferromagnetic"}, "notes_on_the_results": {"notes": ["The plasma frequency is 5.02 eV along a, 3.48 along b and 2.63 along c, with a root mean square of 3.84. On their own k-mesh, these sums have 0.70 states per eV and atom at the Fermi level.", "The resistivity times λ is 7.68 × 10⁻¹⁶ Ω m² along a, 16.7 along b and 29.3 along c, with a harmonic mean of 13.4."]}, "run_times": {"this_property": ["r²SCAN single point with band energies, 5 runs (8 atoms, 1,536 k-points, spin-polarised): from 40 s (bands at 108 k-points) to 59 s (bands at 264 k-points) on 16 vCPUs (AMD EPYC), summing to 4.3 min.", "BoltzTraP2, band interpolation and Boltzmann transport, 3 runs (8 atoms, 18 bands): from 6 s (108 irreducible k-points) to 10 s (632 irreducible k-points) on 4 vCPUs (AMD EPYC), summing to 23 s.", "Together these used 70 vCPU-minutes."]}}